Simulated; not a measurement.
{"molecule": "Ru(C2Me2)(CO)3", "what": "How (2-butyne)tricarbonylruthenium ionises, takes up an electron and breaks into ions, in the gas", "formula": "C7H6O3Ru", "ligands": {"C2Me2": "2-butyne", "CO": "carbonyl"}, "about": "Each species is calculated as one molecule in vacuum, in its lowest form found. Molecules are chosen to fill series, and some have never been made.", "series": ["The ions of M(C2Me2)(CO)3, in the gas", "The ions of Ru(CO)3L (L neutral), in the gas", "Ions by the loss of C2Me2 from M(C2Me2)(CO)3, in the gas", "Ions by the loss of L from Ru(CO)3L (L neutral), in the gas", "Ions by the loss of CO from M(C2Me2)(CO)3, in the gas", "Ions by the loss of CO from Ru(CO)3L (L neutral), in the gas"], "method": {"program": "PySCF 2.15.1, with density fitting. Our own code converges most of its orbitals, by direct minimisation, moves the atoms, and does some of its sums in a faster order.", "structures": "Relaxed in ωB97X-D3(BJ) and def2-TZVP (def2-SVP on C and H past 12 atoms), with core potentials beyond Kr, and with diffuse s and p functions for an anion. Differences of its forces gave the harmonic vibrations. Hirshfeld's charges and spins rest on spherical, spin-restricted Hartree–Fock atoms in their ground configurations, with fractional fillings.", "search": "A neutral's shapes, conformers and spins were searched with the learned potential OrbMol-v2, and then with DFT. Each ion was relaxed in its likely spins, first in def2-SVP, from the neutral's structure, from forms that the potential proposed and, with up to 8 atoms, from stretched and bent ones. It's the lowest form that any start reached, even if its bonds changed. Other isomers weren't searched for, and may lie lower. For Ru(C2Me2)(CO)2⁺, a low form with other bonds that the search had passed over was then tried in ωB97M-V. Whatever its spin, such a further form is given only if, with the shared terms, it's over 0.05 eV below the first in ωB97M-V, and below it in another functional too.", "energies": "Differences of single points on those structures, with all electrons and scalar relativity (X2C), in x2c-TZVPPall with diffuse s, p and d functions (on H, x2c-TZVPall with a diffuse s). Each electronic state is the lowest found in ωB97X-D3(BJ), and the other methods start from it. Open shells are unrestricted, and so is a singlet where that was found to lower it. The main method is ωB97M-V, whose VV10 term is added after convergence, and B2GP-PLYP is a double hybrid. Each species has the spin that is lowest in ωB97M-V, unless all three other functionals put another lower. PBE0, and r²SCAN more so, tend to spread a hole or an extra electron too widely, which makes such ions too stable. An anion counts only if it holds its electron, in ωB97M-V and at its own structure, since the energy of one that doesn't depends on the basis.", "shared_terms": "Every method's value includes the same spin–orbit shift, from two-component X2C with Boettger's screening, in a split-valence basis, with 30% exact and 70% non-collinear Slater exchange, whose spin part is scaled where a transition metal's spin would otherwise change. In tests that scaling itself lowered a state by up to 0.14 eV (2% of an ionisation energy), and which states had it isn't recorded. The shift can also miss much of a degenerate level's lowering, which matters most in small radicals of heavy metals. Adiabatic values and thresholds are for 0 K, with the same unscaled zero-point energies. Vertical ones have none. An affinity is positive where the anion lies below the neutral.", "neutrals_whose_search_was_refined_in_PBE0-D3(BJ)_in_dft": ["Ru(C2Me2)(CO)3", "Ru(CO)3", "MeC≡CMe", "CO"]}, "checks_against_measurements": ["On 24 measured vertical ionisation energies of transition metals' compounds (d⁰ and d¹⁰ halides and oxides, metallocenes and two carbonyls), ωB97M-V is off by a mean of 0.22 eV (2.3%), which passes the limit of 5% that was set beforehand, as do its trends. It had no case like this one, so this counts as unchecked.", "On 23 measured adiabatic ionisation energies of transition metals' compounds (small oxides, carbonyls, Cp compounds and three monofluorides), ωB97M-V is off by a mean of 0.22 eV (2.9%), which passes the limit of 5% that was set beforehand, as do its trends. It had no case like this one, so this counts as unchecked.", "On 36 measured adiabatic electron affinities of transition metals' compounds (mostly oxides and carbonyls, with only two halides), ωB97M-V is off by a mean of 0.20 eV (9.8%), which passes the limit of 12% that was set beforehand, as do its trends. It had no case like this one, so this counts as unchecked.", "On 14 measured vertical detachment energies (two thirds of them of metal halides' closed-shell anions), ωB97M-V is off by a mean of 0.13 eV (2.7%), but that is too few to judge. It gave no value for 1 more. Its mean signed error is -2.0%, and its largest is 0.22 eV. Its differences between related molecules are 17% off, and 5 of the 5 that are clearly not zero have the right sign. The other methods' mean errors are PBE0-D3(BJ) 11.1% on 14, r²SCAN-D4 15.0% on 14, B2GP-PLYP-D3(BJ) 5.4% on 14, CCSD(T) 1.2% on 14.", "On 16 measured thresholds of dissociative ionisation (of halomethanes, three hydrides and three carbonyls), ωB97M-V is off by a mean of 0.25 eV (2.1%), which passes the limit of 3% that was set beforehand, as do its trends. It had no case like this one, so this counts as unchecked.", "Vertical affinities and the other thresholds have no check of their own."], "check_of_the_search": "120 of these molecules, of up to 25 atoms, were drawn at random and calculated again from other starts, with twice the search. Of 63 main-group ones, 59 kept their ionisation energies and adiabatic affinity within 0.05 eV (about 0.5% of an ionisation energy), and in 1 a value changed by over 0.2 eV or only one search found the ion. Of 57 with a transition metal, 54 kept their ionisation energies and adiabatic affinity within 0.05 eV (about 0.5% of an ionisation energy), and in none a value changed by over 0.2 eV or only one search found the ion.", "check_in_a_second_code": "Psi4 1.11 repeated ωB97M-V's single points for 56 small molecules drawn at random, from its own first guess and with no search for the electronic state. Of 99 adiabatic ionisation energies and affinities, 88 agree within 0.02 eV (about 0.2% of an ionisation energy, or 1% of an affinity), and 9 differ by over 0.1 eV. In 8 of those Psi4's total energies are the higher, as they would be if it stopped in a higher state. The median difference is 0.3 meV. ", "doubts": ["Some of these results are doubtful; see the notes after them."], "ionisation": {"vertical_ionisation_energy": {"eV": {"ωB97M-V": 8.54, "PBE0-D3(BJ)": 8.55, "r²SCAN-D4": 8.47, "B2GP-PLYP-D3(BJ)": 8.81}, "agreement": "They agree on its sign, and span 0.34 eV (4% of ωB97M-V's).", "of_which_eV": {"spin–orbit": -0.04}}, "adiabatic_ionisation_energy": {"eV": {"ωB97M-V": 7.04, "PBE0-D3(BJ)": 7.37, "r²SCAN-D4": 7.58, "B2GP-PLYP-D3(BJ)": 7.66}, "agreement": "They agree on its sign, and span 0.62 eV (9% of ωB97M-V's).", "of_which_eV": {"zero-point": -0.02, "spin–orbit": 0.0}}, "the_ion's_relaxation_from_the_neutral's_structure_in_ωB97M-V_eV": -1.52, "the_orbital_that_is_emptied_in_ωB97M-V": {"percent_on": {"C 2p": 38, "Ru 4d": 38, "O 2p": 9, "C 2s": 9}, "rms_radius_Å": 1.9, "without_that_electron_it_is_a": "doublet"}}, "attachment": {"vertical_electron_affinity": {"eV": {"ωB97M-V": 0.64, "PBE0-D3(BJ)": 0.75, "r²SCAN-D4": 0.8, "B2GP-PLYP-D3(BJ)": 0.8}, "agreement": "They agree on its sign, and span 0.16 eV (25% of ωB97M-V's).", "of_which_eV": {"spin–orbit": 0.0}}, "adiabatic_electron_affinity": {"eV": {"ωB97M-V": 1.14, "PBE0-D3(BJ)": 1.26, "r²SCAN-D4": 1.39, "B2GP-PLYP-D3(BJ)": 1.35}, "agreement": "They agree on its sign, and span 0.25 eV (22% of ωB97M-V's).", "of_which_eV": {"zero-point": 0.07, "spin–orbit": 0.0}}, "anion's_vertical_detachment_energy": {"eV": {"ωB97M-V": 1.57, "PBE0-D3(BJ)": 1.68, "r²SCAN-D4": 1.72, "B2GP-PLYP-D3(BJ)": 1.74}, "agreement": "They agree on its sign, and span 0.17 eV (11% of ωB97M-V's).", "of_which_eV": {"spin–orbit": 0.0}}, "the_ion's_relaxation_from_the_neutral's_structure_in_ωB97M-V_eV": -0.44, "the_extra_electron's_orbital_in_the_relaxed_anion_in_ωB97M-V": {"percent_on": {"Ru 4d": 41, "C 2p": 28, "C 2s": 12, "O 2p": 8, "beyond the free atoms' filled and partly filled shells": 8}, "rms_radius_Å": 1.9, "without_that_electron_it_is_a": "singlet"}}, "breaking": {"a_threshold_is": "The least energy that an electron has to bring, for two parts at rest in their lowest forms. An ion can appear later than that, since no barrier or rate of breaking is calculated, and attachment happens only at the molecule's resonances, which aren't calculated either. A negative threshold means that the step gives out energy. To break a bond into neutrals or an ion pair, an electron usually has to excite the molecule first, which can take several eV more than the energy given. Only the breaks that are listed were calculated, and another, such as one within a ligand or the loss of H2 or HX, may need less.", "breaks": [{"parts": [{"species": "Ru(CO)3", "name": "tricarbonylruthenium", "spins": {"Ru(CO)3": "singlet", "Ru(CO)3⁺": "doublet", "Ru(CO)3⁻": "doublet"}, "in_ωB97M-V_eV": {"adiabatic ionisation energy": 7.16, "adiabatic electron affinity": 1.58}}, {"species": "MeC≡CMe", "name": "2-butyne", "spins": {"MeC≡CMe": "singlet", "MeC≡CMe⁺": "doublet"}, "in_ωB97M-V_eV": {"adiabatic ionisation energy": 9.22}, "notes": ["No form of MeC≡CMe⁻ was found that holds its electron and lies less than 1 eV above MeC≡CMe, in ωB97X-D3(BJ) and without zero-point energy."]}], "thresholds": [{"bond dissociation energy at 0 K": "Ru(C2Me2)(CO)3 → Ru(CO)3 + MeC≡CMe", "eV": {"ωB97M-V": 1.84, "PBE0-D3(BJ)": 2.0, "r²SCAN-D4": 2.06, "B2GP-PLYP-D3(BJ)": 2.02}, "agreement": "They agree on its sign, and span 0.22 eV (12% of ωB97M-V's).", "of_which_eV": {"zero-point": -0.06, "spin–orbit": 0.0}}, {"dissociative ionisation": "e⁻ + Ru(C2Me2)(CO)3 → Ru(CO)3⁺ + MeC≡CMe + 2 e⁻", "eV": {"ωB97M-V": 8.99, "PBE0-D3(BJ)": 9.47, "r²SCAN-D4": 9.75, "B2GP-PLYP-D3(BJ)": 9.81}, "agreement": "They agree on its sign, and span 0.82 eV (9% of ωB97M-V's).", "of_which_eV": {"zero-point": -0.06, "spin–orbit": 0.0}, "dissociation_energy_of_Ru(C2Me2)(CO)3⁺_into_these_in_ωB97M-V_eV": 1.95}, {"dissociative ionisation": "e⁻ + Ru(C2Me2)(CO)3 → Ru(CO)3 + MeC≡CMe⁺ + 2 e⁻", "eV": {"ωB97M-V": 11.06, "PBE0-D3(BJ)": 11.12, "r²SCAN-D4": 11.04, "B2GP-PLYP-D3(BJ)": 11.37}, "agreement": "They agree on its sign, and span 0.33 eV (3% of ωB97M-V's).", "of_which_eV": {"zero-point": -0.17, "spin–orbit": 0.0}, "dissociation_energy_of_Ru(C2Me2)(CO)3⁺_into_these_in_ωB97M-V_eV": 4.02}, {"dissociative attachment": "e⁻ + Ru(C2Me2)(CO)3 → Ru(CO)3⁻ + MeC≡CMe", "eV": {"ωB97M-V": 0.25, "PBE0-D3(BJ)": 0.19, "r²SCAN-D4": 0.06, "B2GP-PLYP-D3(BJ)": 0.03}, "agreement": "They leave its sign open, as one is within 0.05 eV of zero, and span 0.22 eV (88% of ωB97M-V's).", "of_which_eV": {"zero-point": -0.1, "spin–orbit": 0.0}, "dissociation_energy_of_Ru(C2Me2)(CO)3⁻_into_these_in_ωB97M-V_eV": 1.4}, {"ion pair": "e⁻ + Ru(C2Me2)(CO)3 → Ru(CO)3⁻ + MeC≡CMe⁺ + e⁻", "eV": {"ωB97M-V": 9.48, "PBE0-D3(BJ)": 9.3, "r²SCAN-D4": 9.04, "B2GP-PLYP-D3(BJ)": 9.39}, "agreement": "They agree on its sign, and span 0.44 eV (5% of ωB97M-V's).", "of_which_eV": {"zero-point": -0.21, "spin–orbit": 0.0}}]}, {"parts": [{"species": "Ru(C2Me2)(CO)2", "name": "(2-butyne)dicarbonylruthenium", "spins": {"Ru(C2Me2)(CO)2": "singlet", "Ru(C2Me2)(CO)2⁺": "doublet", "Ru(C2Me2)(CO)2⁻": "doublet"}, "in_ωB97M-V_eV": {"adiabatic ionisation energy, to Ru(C2Me2)(CO)2⁺ (rearranged)": 6.93, "adiabatic electron affinity": 1.37}, "notes": ["Ru(C2Me2)(CO)2⁺ has 1 new Ru–H contact at a bonding distance (2.01 Å).", "In ωB97M-V a doublet form of Ru(C2Me2)(CO)2⁺ with the neutral's bonds lies 0.02 eV higher at 0 K, and gives an ionisation energy of 6.94 eV."]}, {"species": "CO", "name": "carbon monoxide", "spins": {"CO": "singlet", "CO⁺": "doublet"}, "in_ωB97M-V_eV": {"adiabatic ionisation energy": 14.21}, "notes": ["No form of CO⁻ was found that holds its electron and lies less than 1 eV above CO, in ωB97X-D3(BJ) and without zero-point energy."]}], "thresholds": [{"bond dissociation energy at 0 K": "Ru(C2Me2)(CO)3 → Ru(C2Me2)(CO)2 + CO", "eV": {"ωB97M-V": 1.42, "PBE0-D3(BJ)": 1.6, "r²SCAN-D4": 1.66, "B2GP-PLYP-D3(BJ)": 1.56}, "agreement": "They agree on its sign, and span 0.24 eV (17% of ωB97M-V's).", "of_which_eV": {"zero-point": -0.09, "spin–orbit": 0.0}}, {"dissociative ionisation": "e⁻ + Ru(C2Me2)(CO)3 → Ru(C2Me2)(CO)2⁺ (rearranged) + CO + 2 e⁻", "eV": {"ωB97M-V": 8.35, "PBE0-D3(BJ)": 8.83, "r²SCAN-D4": 9.08, "B2GP-PLYP-D3(BJ)": 9.1}, "agreement": "They agree on its sign, and span 0.75 eV (9% of ωB97M-V's).", "of_which_eV": {"zero-point": -0.1, "spin–orbit": -0.01}, "dissociation_energy_of_Ru(C2Me2)(CO)3⁺_into_these_in_ωB97M-V_eV": 1.31}, {"dissociative ionisation": "e⁻ + Ru(C2Me2)(CO)3 → Ru(C2Me2)(CO)2 + CO⁺ + 2 e⁻", "eV": {"ωB97M-V": 15.63, "PBE0-D3(BJ)": 15.58, "r²SCAN-D4": 15.49, "B2GP-PLYP-D3(BJ)": 15.58}, "agreement": "They agree on its sign, and span 0.14 eV (1% of ωB97M-V's).", "of_which_eV": {"zero-point": -0.09, "spin–orbit": 0.0}, "dissociation_energy_of_Ru(C2Me2)(CO)3⁺_into_these_in_ωB97M-V_eV": 8.6}, {"dissociative attachment": "e⁻ + Ru(C2Me2)(CO)3 → Ru(C2Me2)(CO)2⁻ + CO", "eV": {"ωB97M-V": 0.05, "PBE0-D3(BJ)": 0.27, "r²SCAN-D4": 0.3, "B2GP-PLYP-D3(BJ)": 0.27}, "agreement": "They leave its sign open, as one is within 0.05 eV of zero, and span 0.25 eV.", "of_which_eV": {"zero-point": -0.14, "spin–orbit": -0.01}, "dissociation_energy_of_Ru(C2Me2)(CO)3⁻_into_these_in_ωB97M-V_eV": 1.19}, {"ion pair": "e⁻ + Ru(C2Me2)(CO)3 → Ru(C2Me2)(CO)2⁻ + CO⁺ + e⁻", "eV": {"ωB97M-V": 14.27, "PBE0-D3(BJ)": 14.25, "r²SCAN-D4": 14.14, "B2GP-PLYP-D3(BJ)": 14.29}, "agreement": "They agree on its sign, and span 0.15 eV (1% of ωB97M-V's).", "of_which_eV": {"zero-point": -0.14, "spin–orbit": -0.01}}]}], "notes": ["In ωB97M-V the lowest dissociative ionisation here is e⁻ + Ru(C2Me2)(CO)3 → Ru(C2Me2)(CO)2⁺ (rearranged) + CO + 2 e⁻, at 8.35 eV. It's the lowest in the other methods too.", "Of the thresholds given, the lowest whose ion keeps its own bonds is e⁻ + Ru(C2Me2)(CO)3 → Ru(CO)3⁺ + MeC≡CMe + 2 e⁻, at 8.99 eV.", "In ωB97M-V the lowest dissociative attachment here is e⁻ + Ru(C2Me2)(CO)3 → Ru(C2Me2)(CO)2⁻ + CO, at 0.05 eV. Another is lower in PBE0-D3(BJ), r²SCAN-D4 and B2GP-PLYP-D3(BJ)."]}, "structures": [{"species": "Ru(C2Me2)(CO)3", "spin": "singlet", "in_ωB97X-D3(BJ)": {"parts": [{"part": "Ru", "count": 1, "Hirshfeld_charge_e": 0.28}, {"part": "C2Me2", "count": 1, "distances_Å": {"Ru–C": [1.985, 1.986]}, "Hirshfeld_charge_e": -0.12}, {"part": "CO", "count": 2, "distances_Å": {"Ru–C": 1.939}, "Hirshfeld_charge_e": -0.05}, {"part": "CO", "count": 1, "distances_Å": {"Ru–C": 1.855}, "Hirshfeld_charge_e": -0.06}], "angles_degrees": {"C–Ru–C": [91, 104], "C–Ru–C2Me2": [121]}, "zero_point_energy_eV": 3.048, "atoms_Å": "Ru 0.000 0.000 0.000; C -0.021 -3.103 -1.242; C -0.461 -1.743 -0.833; C -1.509 -0.934 -0.890; C -2.904 -0.877 -1.399; H -0.664 -3.526 -2.031; H 1.023 -3.102 -1.588; H -0.068 -3.772 -0.368; H -3.598 -1.048 -0.560; H -3.142 0.113 -1.815; H -3.098 -1.648 -2.163; C -0.465 1.874 -0.182; O -0.768 2.958 -0.372; C 1.941 -0.002 -0.024; O 3.078 -0.043 -0.117; C -0.011 0.150 1.849; O -0.081 0.160 2.993"}}, {"species": "Ru(C2Me2)(CO)3⁺", "spin": "doublet", "⟨S²⟩_in_ωB97M-V": 0.75, "spins_relaxed": ["doublet", "quartet"], "starts_relaxed": {"by the learned potential": 28, "by DFT": 4}, "in_ωB97X-D3(BJ)": {"parts": [{"part": "Ru", "count": 1, "Hirshfeld_charge_e": 0.36, "Hirshfeld_spin": 0.97}, {"part": "C2Me2", "count": 1, "distances_Å": {"Ru–C": [2.335, 2.335]}, "Hirshfeld_charge_e": 0.29, "Hirshfeld_spin": 0.02}, {"part": "CO", "count": 1, "distances_Å": {"Ru–C": 1.938}, "Hirshfeld_charge_e": 0.09, "Hirshfeld_spin": 0.0}, {"part": "CO", "count": 2, "distances_Å": {"Ru–C": 1.994}, "Hirshfeld_charge_e": 0.13, "Hirshfeld_spin": 0.0}], "angles_degrees": {"C–Ru–C": [92, 177], "C–Ru–C2Me2": [88, 180]}, "zero_point_energy_eV": 3.027, "atoms_Å": "Ru 0.000 0.000 0.000; C 1.212 -3.001 0.210; C -0.030 -2.326 -0.202; C -1.137 -1.954 -0.587; C -2.507 -1.748 -1.085; H 1.089 -4.086 0.071; H 2.068 -2.671 -0.399; H 1.436 -2.812 1.271; H -2.947 -2.728 -1.326; H -3.140 -1.264 -0.325; H -2.513 -1.134 -1.997; C 0.500 1.841 0.341; O 0.791 2.915 0.541; C 0.678 0.104 -1.872; O 1.053 0.136 -2.935; C -0.710 -0.205 1.852; O -1.120 -0.347 2.892"}}, {"species": "Ru(C2Me2)(CO)3⁻", "spin": "doublet", "⟨S²⟩_in_ωB97M-V": 0.76, "starts_relaxed": {"by the learned potential": 24, "by DFT": 2}, "in_ωB97X-D3(BJ)": {"parts": [{"part": "Ru", "count": 1, "Hirshfeld_charge_e": 0.19, "Hirshfeld_spin": 0.53}, {"part": "C2Me2", "count": 1, "distances_Å": {"Ru–C": [2.079, 2.079]}, "Hirshfeld_charge_e": -0.43, "Hirshfeld_spin": 0.14}, {"part": "CO", "count": 2, "distances_Å": {"Ru–C": 1.904}, "Hirshfeld_charge_e": -0.25, "Hirshfeld_spin": 0.09}, {"part": "CO", "count": 1, "distances_Å": {"Ru–C": 1.884}, "Hirshfeld_charge_e": -0.26, "Hirshfeld_spin": 0.15}], "angles_degrees": {"C–Ru–C": [98, 103], "C–Ru–C2Me2": [111, 122]}, "zero_point_energy_eV": 2.983, "atoms_Å": "Ru 0.000 0.000 0.000; C -0.057 -3.169 -1.269; C -0.524 -1.810 -0.881; C -1.552 -1.017 -0.939; C -2.954 -0.937 -1.433; H -0.826 -3.741 -1.822; H 0.847 -3.107 -1.899; H 0.226 -3.751 -0.375; H -3.651 -0.766 -0.594; H -3.079 -0.083 -2.120; H -3.272 -1.856 -1.962; C -0.442 1.842 -0.187; O -0.726 2.962 -0.303; C 1.903 0.025 -0.048; O 3.064 0.022 -0.078; C -0.203 -0.115 1.870; O -0.237 -0.067 3.033"}}], "notes_on_the_results": {"doubts": ["ωB97M-V lies 0.49 eV outside the other functionals' range for e⁻ + Ru(C2Me2)(CO)3 → Ru(C2Me2)(CO)2⁺ (rearranged) + CO + 2 e⁻ (and over 0.3 eV for the adiabatic ionisation energy and 1 more threshold), so the main value is unsure. In smaller compounds of transition metals where it did so, CCSD(T) usually lay towards the others."]}, "run_times": ["ωB97X-D3(BJ) relaxations of a neutral species, with its vibrations, and its single points in four functionals and with spin–orbit coupling, and its ions at that structure, its Hartree–Fock orbitals and its dipole in small fields, in PySCF (17 atoms): 1,047 s on 16 vCPUs (AMD EPYC).", "search over the ions' shapes, conformers and spins, with the learned potential OrbMol-v2, 4 runs (7 to 17 atoms): 23 to 93 s each on 4 vCPUs (AMD EPYC, Intel Xeon).", "ωB97X-D3(BJ) relaxations of a cation, with its vibrations, and its single points in four functionals and with spin–orbit coupling, in PySCF (17 atoms): 1,778 s on 16 vCPUs (Intel Xeon).", "ωB97X-D3(BJ) relaxations of an anion, with its vibrations, and its single points in four functionals and with spin–orbit coupling, in PySCF (17 atoms): 887 s on 16 vCPUs (AMD EPYC).", "ωB97X-D3(BJ) relaxations of a neutral species, with its vibrations, and its single points in four functionals and with spin–orbit coupling, and its ions at that structure, its Hartree–Fock orbitals and its dipole in small fields, in PySCF, 2 runs (7 to 15 atoms): 839 to 1,816 s each on 8 vCPUs (AMD EPYC, Intel Xeon).", "ωB97X-D3(BJ) relaxations of a cation, with its vibrations, and its single points in four functionals and with spin–orbit coupling, in PySCF, 3 runs (7 to 15 atoms): 354 to 2,012 s each on 8 vCPUs (AMD EPYC, Intel Xeon).", "ωB97X-D3(BJ) relaxations of an anion, with its vibrations, and its single points in four functionals and with spin–orbit coupling, in PySCF, 2 runs (7 to 15 atoms): 928 to 1,771 s each on 8 vCPUs (AMD EPYC, Intel Xeon).", "ωB97X-D3(BJ) relaxations of a neutral species, with its vibrations, and its single points in four functionals and with spin–orbit coupling, and its ions at that structure, its Hartree–Fock orbitals and its dipole in small fields, in PySCF, 2 runs (2 to 10 atoms): 21 to 196 s each on 4 vCPUs (AMD EPYC).", "ωB97X-D3(BJ) relaxations of a cation, with its vibrations, and its single points in four functionals and with spin–orbit coupling, in PySCF, 2 runs (2 to 10 atoms): 26 to 349 s each on 4 vCPUs (AMD EPYC).", "ωB97X-D3(BJ) relaxations of an anion, in PySCF, 2 runs (2 to 10 atoms): 14 to 78 s each on 4 vCPUs (AMD EPYC).", "search over shapes, conformers and spins, with the learned potential OrbMol-v2 (15 atoms): 43 s on 4 vCPUs (AMD EPYC)."]}